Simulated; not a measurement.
{"formula": "Ni5Pt4", "space_group": "I4/mmm", "property": "relaxed structure and formation energy", "method": {"name": "r²SCAN", "program": "our DFT code", "known_error": "On magnetic metals in our tests, it missed measured formation enthalpies by 0.08 eV per atom and volumes by 2% on average. Its competing phases and elements may have used one too. Put on one zero, their energies agreed within 0.13 meV per atom in nine of ten, but about one magnetic run in fifty ended in another state."}, "notes": ["A learned potential took the relaxation's first steps, and DFT finished it. No distortion of lower symmetry was looked for, except any that an order of spins or orbitals brings, so the crystal may be unstable against one.", "The values with spin–orbit coupling rest on a further run, with no atom moved and the spins started along c. All the others leave it out. In our tests on six compounds, our DFT code and VASP differed by 0.01 eV per atom on average in the coupling's effect on the formation energy.", "The hull is built from a list of measured and predicted phases of these elements, in the same method. Most of those were relaxed by a learned potential and then loosely by DFT, which in a few left the potential's cell as it was.", "In our tests the cohesive energies of 22 transition metals missed by 0.4 eV per atom on average, and a compound carries its elements' errors in proportion.", "The states at the Fermi level are averaged over about 0.1 eV.", "A label such as Ni1 counts that element's sites, in the structure's order.", "The formation energy is relative to ferromagnetic fcc Ni and fcc Pt.", "Our list of phases has no other structure of this formula, so none was compared.", "r²SCAN can give a metal moments that are too large, or that the real one lacks, and can choose the wrong order."], "values": {"formation_energy_eV_per_atom": -0.098, "energy_above_hull_meV_per_atom": 24, "cohesive_energy_eV_per_atom": 5.21, "band_gap_eV": 0.0, "states_at_fermi_level_per_eV_per_atom": 1.22, "unenhanced_sommerfeld_coefficient_mJ_per_K2_per_mol_of_atoms": 2.88, "density_g_per_cm3": 15.41, "volume_Å3_per_atom": 12.86, "magnetic_order": "ferromagnetic", "kind_of_order_is_decided_in_this_method": true, "net_moment_μB_per_formula_unit": 5.86, "formation_energy_with_spin_orbit_eV_per_atom": -0.088, "band_gap_with_spin_orbit_eV": 0.0, "states_at_fermi_level_with_spin_orbit_per_eV_per_atom": 1.29, "dimensions_of_bonding": 3, "is_polar": false, "nearest_neighbours_Å": {"Ni–Pt": 2.51, "Ni–Ni": 2.54}, "neighbours": {"Ni1": "4 Pt at 2.51 Å and 8 Ni at 2.60 Å [cuboctahedron]", "Ni2": "6 Ni (2 at 2.54, 2 at 2.60 and 2 at 2.71 Å) and 6 Pt (4 at 2.58 and 2 at 2.66 Å) [cuboctahedron]", "Pt": "7 Ni (1 at 2.51, 4 at 2.58 and 2 at 2.66 Å) and 5 Pt (4 at 2.75 and 1 at 2.83 Å) [cuboctahedron]"}, "lowest_mixture_of_other_formulas": [{"formula": "NiPt", "space_group": "P4/mmm", "share_of_atoms": 0.778, "formation_energy_eV_per_atom": -0.132, "structure_is_from": "the Materials Project"}, {"formula": "Ni3Pt", "space_group": "Pm-3m", "share_of_atoms": 0.222, "formation_energy_eV_per_atom": -0.09, "structure_is_from": "the Materials Project"}], "energy_above_that_mixture_meV_per_atom": 24}, "structure": {"cell": {"a": 7.851, "c": 3.755}, "sites": [["Ni", "2a", 0, 0, 0], ["Ni", "8h", 0.3383, 0.3383, 0], ["Pt", "8i", 0.3196, 0, 0]], "relaxed_in": "r²SCAN", "before_relaxation": {"source": "a calculated one from the Alexandria database", "space_group": "I4/mmm", "cell": {"a": 7.929, "c": 3.778}, "sites": [["Ni", "2a", 0, 0, 0], ["Ni", "8h", 0.3375, 0.3375, 0], ["Pt", "8i", 0.32, 0, 0]]}}, "notes_on_the_results": {"notes": ["The relaxed crystal is itself among the listed phases, one from Alexandria."]}, "run_times": {"relaxation_and_ground_state": ["The learned potential PET-OMat, first guess at the structure, which DFT may not use (9 atoms): 10 s on 4 vCPUs (AMD EPYC).", "Our DFT code, r²SCAN single point, 13 runs: from 9 s (9 atoms, 81 k-points, spin-polarised) to 5.3 min (18 atoms, 180 k-points, spin-polarised, light settings) on 4 vCPUs, summing to 13 min.", "Our DFT code, r²SCAN single point (36 atoms, 320 k-points, spin-polarised): 2.9 min on 16 vCPUs (Intel Xeon).", "Our DFT code, r²SCAN relaxation, 3 runs (spin-polarised): from 21 s (9 atoms, 320 k-points, 2 steps) to 47 s (18 atoms, 160 k-points, 5 steps) on 4 vCPUs (Intel Xeon 6975P-C), summing to 1.7 min.", "Our DFT code, r²SCAN relaxation, 2 runs (spin-polarised): 25 s (18 atoms, 192 k-points, 6 steps) and 1.7 min (36 atoms, 80 k-points, 5 steps) on 16 vCPUs (AMD EPYC).", "Our DFT code, r²SCAN single point, 2 runs (9 atoms, 320 k-points, spin-polarised, light settings): 47 to 90 s each on 4 vCPUs (Intel Xeon).", "Our DFT code, r²SCAN single point, 4 runs (spin-polarised, light settings): from 29 s (9 atoms, 320 k-points) to 4.0 min (36 atoms, 80 k-points) on one H100 GPU, summing to 6.1 min.", "Our DFT code, r²SCAN single point, with its SCF unconverged, 4 runs (spin-polarised, light settings): from 3.4 min (9 atoms, 320 k-points) to 30 min (36 atoms, 80 k-points) on 4 vCPUs (Intel Xeon), summing to 45 min.", "Our DFT code, r²SCAN single point with band energies (9 atoms, 1,280 k-points, bands at 229 k-points, spin-polarised): 1.8 min on 4 vCPUs (Intel Xeon 6975P-C).", "Our DFT code, r²SCAN single point with density of states (9 atoms, 192 k-points, 1,536-point k-mesh for the density of states, spin-polarised): 10 s on 16 vCPUs (AMD EPYC).", "Our DFT code, r²SCAN+SOC single point with density of states (9 atoms, 192 k-points, 1,536-point k-mesh for the density of states): 3.6 min on 4 vCPUs (AMD EPYC 9R05).", "Together these used 5.9 vCPU-hours and 6.1 min of an H100."]}}